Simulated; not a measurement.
{"formula": "MnIr3", "space_group": "Cmmm", "property": "relaxed structure and formation energy", "method": {"name": "r²SCAN", "program": "dft", "known_error": "On magnetic metals in our tests, it missed measured formation enthalpies by 0.08 eV per atom and volumes by 2% on average. Its competing phases and elements may have used any of our builds. Put on one zero, their energies agreed within 0.13 meV per atom in nine of ten, but about one magnetic run in fifty ended in another state."}, "notes": ["A learned potential took the relaxation's first steps, and DFT finished it. No distortion of lower symmetry was looked for, except any that an order of spins or orbitals brings, so the crystal may be unstable against one.", "The values with spin–orbit coupling rest on a further run, with no atom moved and the spins started along c. All the others leave it out.", "The hull is built from a list of measured and predicted phases of these elements, in the same method. Most of those were relaxed by a learned potential and then loosely by DFT, which in a few left the potential's cell as it was.", "In our tests the cohesive energies of 22 transition metals missed by 0.4 eV per atom on average, and a compound carries its elements' errors in proportion.", "The states at the Fermi level are averaged over about 0.1 eV.", "A label such as Ir1 counts that element's sites, in the structure's order.", "The formation energy is relative to antiferromagnetic δ-Mn (lower in r²SCAN than its usual form) and fcc Ir.", "A non-collinear magnetic order, of which none was calculated, may be lower.", "r²SCAN can give a metal moments that are too large, or that the real one lacks, and can choose the wrong order."], "caution": "Some of these results are doubtful; see the notes after them.", "values": {"formation_energy_eV_per_atom": -0.243, "energy_above_hull_meV_per_atom": 10, "cohesive_energy_eV_per_atom": 6.39, "band_gap_eV": 0.0, "states_at_fermi_level_per_eV_per_atom": 0.89, "unenhanced_sommerfeld_coefficient_mJ_per_K2_per_mol_of_atoms": 2.09, "density_g_per_cm3": 18.71, "volume_Å3_per_atom": 14.02, "magnetic_order": "antiferromagnetic", "kind_of_order_is_decided_in_this_method": true, "net_moment_μB_per_formula_unit": 0.0, "formation_energy_with_spin_orbit_eV_per_atom": -0.249, "band_gap_with_spin_orbit_eV": 0.0, "states_at_fermi_level_with_spin_orbit_per_eV_per_atom": 0.87, "dimensions_of_bonding": 3, "is_polar": false, "nearest_neighbours_Å": {"Ir–Ir": 2.7, "Mn–Ir": 2.7}, "neighbours": {"Mn": "10 Ir (8 at 2.70 and 2 at 2.71 Å) and 2 Mn at 2.72 Å [cuboctahedron]", "Ir1": "10 Ir (8 at 2.70 and 2 at 2.72 Å) and 2 Mn at 2.71 Å [cuboctahedron]", "Ir2": "4 Mn at 2.70 Å and 8 Ir (4 at 2.70, 2 at 2.71 and 2 at 2.72 Å) [cuboctahedron]"}, "lowest_mixture_of_other_formulas": [{"formula": "MnIr7", "space_group": "Fm-3m", "share_of_atoms": 0.667, "formation_energy_eV_per_atom": -0.144, "structure_is_from": "Alexandria"}, {"formula": "MnIr", "space_group": "P4/mmm", "share_of_atoms": 0.333, "formation_energy_eV_per_atom": -0.471, "structure_is_by_analogy": true}], "energy_above_that_mixture_meV_per_atom": 10}, "structure": {"cell": {"a": 5.42, "b": 7.609, "c": 2.719}, "sites": [["Mn", "2a", 0, 0, 0], ["Ir", "2b", 0.5, 0, 0], ["Ir", "4f", 0.25, 0.25, 0.5]], "relaxed_in": "r²SCAN", "before_relaxation": {"source": "a calculated one from the Alexandria database", "space_group": "Cmmm", "cell": {"a": 5.422, "b": 7.59, "c": 2.746}, "sites": [["Mn", "2a", 0, 0, 0], ["Ir", "2b", 0.5, 0, 0], ["Ir", "4f", 0.25, 0.25, 0.5]]}}, "notes_on_the_results": {"notes": ["Another structure of this formula, one built by analogy with a form of FeIr₃, in space group I4/mmm, lies 6 meV per atom above the crystal.", "In its magnetic order, a distortion shifts atoms by up to 0.02 Å, which is averaged out in the structure that is given."]}, "run_times": {"relaxation_and_ground_state": ["The learned potential PET-OMat, first guess at the structure, which DFT may not use (4 atoms): 11 s on 4 vCPUs (AMD EPYC).", "r²SCAN single point, 8 runs (spin-polarised): from 6 s (4 atoms, 144 k-points) to 24 s (8 atoms, 384 k-points, light settings) on 4 vCPUs (AMD EPYC), summing to 1.9 min.", "r²SCAN single point, 10 runs (spin-polarised): from 8 s (16 atoms, 256 k-points, light settings) to 59 s (16 atoms, 1,152 k-points) on 16 vCPUs (AMD EPYC), summing to 4.0 min.", "r²SCAN relaxation, 9 runs (spin-polarised): from 8 s (4 atoms, 704 k-points, 5 steps) to 97 s (16 atoms, 1,152 k-points, 5 steps) on 16 vCPUs (AMD EPYC), summing to 4.2 min.", "r²SCAN single point with band energies (16 atoms, 1,152 k-points, bands at 169 k-points, spin-polarised): 83 s on 16 vCPUs (AMD EPYC).", "r²SCAN single point with density of states (16 atoms, 108 k-points, 864-point k-mesh for the density of states, spin-polarised): 28 s on 16 vCPUs (AMD EPYC).", "r²SCAN+SOC single point with density of states (16 atoms, 108 k-points, 864-point k-mesh for the density of states): 88 s on 16 vCPUs (AMD EPYC).", "Together these used 3.2 vCPU-hours."]}}